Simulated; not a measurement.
{"formula": "PtSiSb", "space_group": "P2_1/c", "property": "relaxed structure and formation energy", "method": {"name": "r²SCAN", "program": "our DFT code", "known_error": "On compounds other than oxides and halides in our tests, it missed measured formation enthalpies by 0.06 eV per atom and volumes by 1.6% on average. Its competing phases and elements may have used any of our builds. Put on one zero, their energies agreed within 0.13 meV per atom in nine of ten, but about one magnetic run in fifty ended in another state."}, "notes": ["A learned potential took the relaxation's first steps, and DFT finished it. No distortion of lower symmetry was looked for, except any that an order of spins or orbitals brings, so the crystal may be unstable against one.", "The values with spin–orbit coupling rest on a further run, with no atom moved. All the others leave it out. In our tests on six compounds, our DFT code and VASP differed by 0.01 eV per atom on average in the coupling's effect on the formation energy.", "The hull is built from a list of measured and predicted phases of these elements, in the same method. Most of those were relaxed by a learned potential and then loosely by DFT, which in a few left the potential's cell as it was.", "In our tests the cohesive energies of 22 transition metals missed by 0.4 eV per atom on average, and a compound carries its elements' errors in proportion.", "The formation energy is relative to fcc Pt, diamond Si and rhombohedral Sb."], "caution": "Some of these results are doubtful; see the notes after them.", "values": {"formation_energy_eV_per_atom": -0.509, "energy_above_hull_meV_per_atom": 9, "cohesive_energy_eV_per_atom": 4.81, "band_gap_eV": 0.18, "gap_is_direct": false, "least_direct_gap_eV": 0.5, "density_g_per_cm3": 9.68, "volume_Å3_per_atom": 19.71, "magnetic_order": "none", "formation_energy_with_spin_orbit_eV_per_atom": -0.499, "band_gap_with_spin_orbit_eV": 0.21, "least_direct_gap_with_spin_orbit_eV": 0.49, "dimensions_of_bonding": 3, "is_polar": false, "nearest_neighbours_Å": {"Pt–Si": 2.41, "Si–Sb": 2.61}, "neighbours": {"Pt": "3 Si (1 at 2.41, 1 at 2.43 and 1 at 2.44 Å), 3 Sb (2 at 2.71 and 1 at 2.72 Å) and 1 Pt at 2.91 Å", "Si": "3 Pt (1 at 2.41, 1 at 2.43 and 1 at 2.44 Å) and 2 Sb at 2.61 and 3.32 Å", "Sb": "2 Si at 2.61 and 3.32 Å and 3 Pt (2 at 2.71 and 1 at 2.72 Å)"}, "shortest_distances_of_other_pairs_Å": {"Si–Si": 3.5, "Sb–Sb": 3.6}, "lowest_mixture_of_other_formulas": [{"formula": "PtSb2", "space_group": "Pa-3", "share_of_atoms": 0.5, "formation_energy_eV_per_atom": -0.53, "structure_is_from": "the Materials Project"}, {"formula": "PtSi", "space_group": "Pnma", "share_of_atoms": 0.333, "formation_energy_eV_per_atom": -0.69, "structure_is_from": "the Materials Project"}, {"formula": "Si", "share_of_atoms": 0.167}], "energy_above_that_mixture_meV_per_atom": -14}, "measured": ["Measured on SiSbPt (Pbca): volume 18.99 Å³/atom (diffraction)."], "structure": {"cell": {"a": 6.414, "b": 6.357, "c": 6.422, "beta": 115.39}, "sites": [["Pt", "4e", 0.212, 0.0159, 0.211], ["Si", "4e", 0.151, 0.1398, 0.8311], ["Sb", "4e", 0.3385, 0.6217, 0.1473]], "relaxed_in": "r²SCAN", "before_relaxation": {"source": "a calculated one from the Alexandria database", "space_group": "P2_1/c", "cell": {"a": 6.453, "b": 6.395, "c": 6.462, "beta": 115.55}, "sites": [["Pt", "4e", 0.212, 0.0164, 0.2112], ["Si", "4e", 0.1512, 0.1405, 0.8314], ["Sb", "4e", 0.3381, 0.6226, 0.1477]]}}, "notes_on_the_results": {"notes": ["With a gap as narrow as this crystal's, r²SCAN can put the wrong valley lowest, as it does in Ge.", "The crystal lies 9 meV per atom above another structure of this formula, a measured one (COD 1536208) in space group Pbca. That structure has a formation energy of −0.518 eV per atom and 19.5 Å³ per atom, and is listed with 24 atoms in its primitive cell. On its own mesh of k-points, that structure's gap is 0.3 eV in r²SCAN (a full calculation, which looks between those k-points, may find it up to 1 eV narrower, or closed).", "No moments survive from a start with parallel spins.", "The band gap is indirect, from a point near k = (0.43, 0, −0.31) to a point near k = (0.23, 0.48, 0.22). The least direct gap lies at the zone-boundary point k = (0.5, 0.5, −0.5). Here k is in the reciprocal axes of the conventional cell.", "Spin–orbit coupling changes the gap by at most a third, and on average narrows the direct gaps by under a third of the least one, so the bands are taken not to be inverted by it.", "Without spin–orbit coupling, a narrow gap in r²SCAN of a compound of Sb, Te, Hg or Tl can be too wide as well as too narrow."]}, "run_times": {"relaxation_and_ground_state": ["The learned potential PET-MAD, first guess at the structure, which DFT may not use (12 atoms): 13 s on 4 vCPUs (AMD EPYC).", "Our DFT code, r²SCAN single point, 4 runs (12 atoms): from 11 s (48 k-points) to 24 s (192 k-points) on 4 vCPUs (AMD EPYC), summing to 72 s.", "Our DFT code, r²SCAN relaxation (12 atoms, 72 k-points, 7 steps): 11 s on 16 vCPUs (AMD EPYC).", "Our DFT code, r²SCAN single point with band energies, 2 runs (12 atoms, 90 k-points): 13 s (bands at 95 k-points) and 15 s (bands at 181 k-points) on 16 vCPUs (AMD EPYC).", "Our DFT code, r²SCAN single point with band energies, 2 runs (12 atoms, 90 k-points): 15 s (bands at 6 k-points) and 25 s (bands at 47 k-points) on 4 vCPUs (AMD EPYC).", "Our DFT code, r²SCAN+SOC single point with band energies, 2 runs (12 atoms, 48 k-points): 13 s (bands at 14 k-points) and 22 s (with a search for the band edges over many further k-points) on 16 vCPUs (AMD EPYC).", "Together these used 28 vCPU-minutes."]}}